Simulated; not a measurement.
{"formula": "MnAuAl2", "space_group": "P4/mmm", "property": "orbital make-up of the electronic states", "method": {"name": "r²SCAN, with Löwdin's projections of the states", "program": "our DFT code", "known_error": "In our tests on 61 crystals, our DFT code and VASP agreed within 0.05 eV on a centre and 1 point on a share nine times in ten, but another choice of orbitals often changes a share by 10 to 60% of itself, and typically moves a centre by 0.1 eV, or by 0.3 for an early metal's d and 0.7 for a metal's p."}, "notes": ["Our DFT code projects the states on free atoms' orbitals, made orthogonal by Löwdin's method, and our own script averages over energy, so counts and shares are approximate.", "A shell's centre is the mean energy of the middle 80% of its filled states, over all its element's atoms, and its marks are the means around their 10% and 90% points. Its count includes its share of the bonds, so a formally empty shell has one too.", "Energies are from the Fermi level, and states are counted down to −12 eV, or −17 for Al 3p. A shell may have gaps between its marks, so its centre is a mean and needn't be a level. Weight in a distant band can pull a mark far out, and the centre too.", "Densities of states are of both spins, and are converged to about 5%, except beside narrow peaks and in dips. Those at the Fermi level are averaged over about 0.1 eV, so beside a steep edge they take in its tail.", "The rest of the states lies in shells that aren't named, such as most elements' outer s, or in no orbital, as between the atoms. Most metals' empty p shells aren't projected on, so their neighbours' counts and shares take in part of that weight.", "These states are calculated without spin–orbit coupling, which would split Au 5d.", "The remaining notes are on the crystal's structure and ground state.", "r²SCAN can give a metal moments that are too large, or that the real one lacks, and can choose the wrong order."], "caution": "The crystal's structure or ground state is in some doubt; see the notes after the results.", "values": {"filled_shells": {"Mn 3d": {"electrons_per_atom": 5.8, "centre_eV": -2.58, "lower_mark_eV": -4.3, "upper_mark_eV": -0.8}, "Au 5d": {"electrons_per_atom": 9.6, "centre_eV": -5.92, "lower_mark_eV": -7.8, "upper_mark_eV": -3.8}, "Al 3p": {"electrons_per_atom": 2.4, "centre_eV": -4.35, "lower_mark_eV": -8.6, "upper_mark_eV": -1.0}}, "states_at_the_fermi_level_per_eV_per_atom": 0.31, "mean_states_per_eV_per_atom_in_ranges_from_the_fermi_level": {"−1.5 to 0 eV": 0.42, "−0.3 to 0 eV": 0.37, "0 to 0.3 eV": 0.26, "0 to 1.5 eV": 0.45}, "shares_at_the_fermi_level_percent": {"Mn 3d": 45, "Al 3p": 33, "Au 5d": 5, "the rest": 17}, "states_at_the_fermi_level_per_eV_per_atom_of_its_element": {"Mn 3d": 0.56, "Au 5d": 0.06, "Al 3p": 0.21}}, "structure": {"cell": {"a": 2.869, "c": 7.25}, "sites": [["Mn", "1a", 0, 0, 0], ["Au", "1b", 0, 0, 0.5], ["Al", "2h", 0.5, 0.5, 0.2344]], "relaxed_in": "r²SCAN", "starting_structure": "a calculated one from the Alexandria database"}, "ground_state": {"method": "r²SCAN", "program": "our DFT code", "energy_above_hull_meV_per_atom": 118, "magnetic_order": "antiferromagnetic"}, "notes_on_the_results": {"notes": ["Within 1.5 eV of the Fermi level the density of states, per eV and atom and averaged over about 0.1 eV, is highest (0.69) at +0.95 eV. Within 1.5 eV of the Fermi level it is lowest (0.23) at +0.30 eV.", "The remaining notes are on the crystal's structure and ground state.", "The crystal's relaxation moved far from the starting structure."]}, "run_times": {"this_property": ["Our DFT code, r²SCAN single point with density of states (8 atoms, 432 k-points, 2,645-point k-mesh for the density of states, spin-polarised): 24 s on 16 vCPUs (Intel Xeon)."]}}